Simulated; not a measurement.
{"formula": "KSrRhCl6", "space_group": "P-31c", "property": "effective masses", "method": {"name": "r²SCAN+rVV10 without spin–orbit coupling or phonons, as the bare bands' conductivity masses, averaged over each edge's carriers at 300 K", "program": "The DFT code and BoltzTraP2 26.3.1"}, "notes": ["A carrier's mass is the harmonic mean over directions.", "The distance to the next band is the least at one k-point, among the states within 0.1 eV of the edge.", "Coordinates of k are in the reciprocal axes of the conventional cell.", "The remaining notes are on the crystal's structure and ground state.", "In our tests on compounds of Rh, Ir, Pd, Pt or Au with oxygen or a halogen, the gap in r²SCAN+rVV10 was typically 30 to 50% narrower than HSE06's, which may itself be too wide."], "caution": "Some of these results are doubtful; see the notes after them.", "values": {"electron_mass_mₑ": 17, "electron_masses_by_direction_mₑ": {"in the ab plane": 18, "along c": 15}, "electron_density_of_states_mass_mₑ": 17, "effective_density_of_conduction_states_at_300_K_per_cm3": 1.7e+21, "conduction_bottom_at": "near k = (0.59, −0.17, 0.29)", "distance_to_the_next_conduction_band_eV": 0.0, "hole_mass_mₑ": 7.5, "hole_masses_by_direction_mₑ": {"in the ab plane": 8.9, "along c": 5.6}, "hole_density_of_states_mass_mₑ": 16, "effective_density_of_valence_states_at_300_K_per_cm3": 1.5e+21, "valence_top_at": "near k = (0.59, −0.17, 0.29)", "distance_to_the_next_valence_band_eV": 0.0}, "structure": {"cell": {"a": 6.962, "c": 12.165}, "sites": [["K", "2b", 0, 0, 0], ["Sr", "2c", "1/3", "2/3", 0.25], ["Rh", "2d", "2/3", "1/3", 0.25], ["Cl", "12i", 0.0574, 0.3956, 0.6358]], "relaxed_in": "r²SCAN+rVV10", "starting_structure": "a calculated one from the Alexandria database"}, "ground_state": {"method": "r²SCAN+rVV10", "program": "dft", "energy_above_hull_meV_per_atom": 69, "magnetic_order": "none"}, "notes_on_the_results": {"on_the_method": {"known_error": "We have no test on bands as narrow as its electrons' and holes', whose masses depend strongly on the functional, and whose real carriers often hop as small polarons."}}, "run_times": {"this_property": ["r²SCAN+rVV10 single point with band energies, 5 runs (18 atoms, 32 k-points): from 12 s (bands at 24 k-points) to 54 s (bands at 320 k-points) on 16 vCPUs (Intel Xeon), summing to 2.9 min.", "r²SCAN+rVV10 single point with band energies (18 atoms, 32 k-points, bands at 2 k-points): 13 s on 4 vCPUs (Intel Xeon).", "BoltzTraP2, band interpolation and Boltzmann transport (18 atoms, 10 bands, 213 irreducible k-points): 5 s on 4 vCPUs (Intel Xeon).", "Together these used 47 vCPU-minutes."]}}